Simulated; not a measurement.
{"formula": "BaSb2F8", "space_group": "C2/m", "property": "surface energy and band edges", "of": {"face": "(1 0 0)", "termination": "F, with Sb at 1.29 Å, F at 2.53 Å, 2 F at 3.77 Å and Ba at 5.18 Å beneath it as cut"}, "method": {"name": "r²SCAN+rVV10 on a slab", "program": "dft"}, "notes": ["The cut isn't flat, but goes round some atoms.", "The cut breaks 27.0 Sb–F (2.12 to 2.48 Å) bonds per nm², for the two new faces together.", "The slab is bare and stoichiometric. A learned potential (PET-OMat) chose its cut and starting positions, from which r²SCAN+rVV10 relaxed it, with its middle held.", "The values leave out spin–orbit coupling.", "The remaining notes are on the crystal's structure and ground state.", "The gap of a halide in r²SCAN+rVV10 is typically 25 to 35% too narrow, by our tests."], "caution": "Some of these results are doubtful; see the notes after them.", "values": {"surface_energy_J_per_m2": null, "ionisation_energy_eV": null, "electron_affinity_eV": null}, "structure": {"cell": {"a": 11.648, "b": 6.778, "c": 4.366, "beta": 100.46}, "sites": [["Ba", "2a", 0, 0, 0], ["Sb", "4i", 0.3399, 0, 0.518], ["F", "4i", 0.2313, 0, 1.1137], ["F", "4i", 0.4524, 0, 0.2225], ["F", "8j", 0.1234, 0.1975, 0.5347]], "relaxed_in": "r²SCAN+rVV10", "starting_structure": "a calculated one from the Alexandria database", "slab": {"atoms": 22, "thickness_A": 11.5, "surface_cell": {"a": 4.37, "b": 6.78, "gamma": 90.0}}}, "ground_state": {"method": "r²SCAN+rVV10", "program": "dft", "energy_above_hull_meV_per_atom": 43, "magnetic_order": "none"}, "notes_on_the_results": {"notes": ["More than 3.5 Å below the face, neighbouring atoms move 2.2 Å against each other as the slab relaxes, so it may no longer be a piece of this crystal. So its figures are unreliable, and none is given as a value.", "The remaining notes are on the crystal's structure and ground state.", "The crystal's relaxation moved far from the starting structure.", "The crystal's strongest bonds, judged by their lengths, formed layers before its relaxation, and now form a three-dimensional network."], "on_the_method": {"known_error": "None applies, since it gives no value."}}, "run_times": {"this_property": ["The learned potential PET-OMat, first guess at the structure, which DFT may not use (11 atoms): 6 s on 4 vCPUs (AMD EPYC).", "The learned potential PET-OMat, screening and relaxations of candidate slabs, 3 runs (at most 128 atoms): from 2.1 min (1 face) to 9.8 min (15 faces) on 16 vCPUs (AMD EPYC), summing to 15 min.", "r²SCAN+rVV10 relaxation in a fixed cell, 8 runs (cell with vacuum): from 22 s (33 atoms, 12 k-points, 6 steps) to 1.9 min (66 atoms, 6 k-points, 10 steps) on 16 vCPUs (Intel Xeon), summing to 7.7 min.", "r²SCAN+rVV10 single point, 7 runs: from 10 s (22 atoms, 36 k-points) to 53 s (66 atoms, 6 k-points, cell with vacuum) on 16 vCPUs (Intel Xeon), summing to 2.7 min.", "r²SCAN+rVV10 single point, 7 runs: from 8 s (11 atoms, 54 k-points) to 37 s (33 atoms, 4 k-points, cell with vacuum) on 4 vCPUs (Intel Xeon), summing to 2.8 min.", "r²SCAN+rVV10 single point with band energies, 2 runs (cell with vacuum): 38 s (33 atoms, 15 k-points, bands at 26 k-points) and 82 s (55 atoms, 9 k-points, bands at 20 k-points) on 16 vCPUs (Intel Xeon).", "r²SCAN+rVV10 single point with band energies, 2 runs (11 atoms, 36 k-points, bands at 1 k-point): 10 s each on 4 vCPUs (Intel Xeon).", "HSE06 single point with band energies (11 atoms, 36 k-points, bands at 4 k-points): 6 s on 16 vCPUs (AMD EPYC).", "HSE06 single point, 2 runs (cell with vacuum): 23 s (22 atoms, 6 k-points) and 39 s (33 atoms, 4 k-points) on 16 vCPUs (Intel Xeon).", "Together these used 7.9 vCPU-hours.", "These runs were for 6 cuts of its faces together."]}}